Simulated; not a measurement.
{"formula": "MnCo5Ga4", "space_group": "P4/mmm", "property": "electric field gradients and quadrupole couplings", "method": {"name": "r²SCAN", "program": "dft", "known_error": "In our tests on 74 crystals, none a known magnet or with a U, 83 quadrupole couplings lay typically 10% from the measured ones, but small ones can be far off, and in four salts with nearly degenerate d orbitals Fe's Mössbauer splittings were mostly 1.6 to 3 times too large."}, "notes": ["The gradients are for atoms at rest. Vzz is the tensor's principal value of largest size. A coupling is the size of eQVzz/h, for the isotope's tabulated quadrupole moment Q (Stone, IAEA, INDC(NDS)-0833, 2021). A site's number counts its element's sites in the structure's order.", "The gradients are those of the magnetic state, whose order, uneven filling of the orbitals or slight distortion can give a site a gradient or an asymmetry that the structure's symmetry forbids. Where it makes a site's atoms differ, the largest is given. An NQR line leaves out the hyperfine field of that order, which would split it.", "The remaining notes are on the crystal's structure and ground state.", "r²SCAN puts the magnetic metals Cr, Fe and Co too low in energy beside many of their compounds, so one that has been made can seem unstable, most of all where that element is among its competing phases.", "r²SCAN can give a metal moments that are too large, or that the real one lacks, and can choose the wrong order."], "caution": "Some of these results are doubtful; see the notes after them.", "values": {"sites": {"Mn": {"Vzz_1e21_V_per_m2": 1.73, "asymmetry": 0.0, "isotope": "55Mn", "quadrupole_coupling_size_MHz": 13.8, "highest_NQR_line_MHz": 4.15}, "Co1": {"Vzz_1e21_V_per_m2": -2.1, "asymmetry": 0.0, "isotope": "59Co", "quadrupole_coupling_size_MHz": 21.4, "highest_NQR_line_MHz": 4.58}, "Co2": {"Vzz_1e21_V_per_m2": 0.24, "asymmetry": 0.0, "isotope": "59Co", "quadrupole_coupling_size_MHz": 2.44, "highest_NQR_line_MHz": 0.523}, "Co3": {"Vzz_1e21_V_per_m2": -1.79, "asymmetry": 0.0, "isotope": "59Co", "quadrupole_coupling_size_MHz": 18.2, "highest_NQR_line_MHz": 3.9}, "Ga1": {"Vzz_1e21_V_per_m2": -0.67, "asymmetry": 0.0, "Vzz_axis": "along c", "isotope": "69Ga", "quadrupole_coupling_size_MHz": 2.78, "highest_NQR_line_MHz": 1.39}, "Ga2": {"Vzz_1e21_V_per_m2": 0.77, "asymmetry": 0.0, "Vzz_axis": "along c", "isotope": "69Ga", "quadrupole_coupling_size_MHz": 3.18, "highest_NQR_line_MHz": 1.59}}}, "structure": {"cell": {"a": 2.887, "c": 14.03}, "sites": [["Mn", "1a", 0, 0, 0], ["Co", "1d", 0.5, 0.5, 0.5], ["Co", "2h", 0.5, 0.5, 0.1017], ["Co", "2h", 0.5, 0.5, 0.3012], ["Ga", "2g", 0, 0, 0.1981], ["Ga", "2g", 0, 0, 0.4]], "relaxed_in": "r²SCAN", "starting_structure": "a calculated one from the Alexandria database"}, "ground_state": {"method": "r²SCAN", "program": "dft", "energy_above_hull_meV_per_atom": 12, "magnetic_order": "ferrimagnetic"}, "notes_on_the_results": {"notes": ["By Löwdin's projections, Ga1's p orbital along the axis of Vzz holds 0.89 electrons, and the two across it 0.83 each on average; Ga2's p orbital along the axis of Vzz holds 0.80 electrons, and the two across it 0.82 each on average. These counts move charge from anions to cations, so they compare only between sites with like neighbours, and to about 0.03 electron. In our tests an imbalance of under 0.2 electron followed the gradient poorly.", "At Mn, Co1, Co2 and Co3, a coarser mesh of k-points may change the gradient by up to a quarter, or by 0.04 × 10²¹ V/m² where it is small."]}, "run_times": {"this_property": ["r²SCAN single point with electric field gradients, 2 runs (10 atoms, spin-polarised): 31 s (1,536 k-points) and 83 s (3,136 k-points) on 16 vCPUs (AMD EPYC).", "r²SCAN single point (10 atoms, 864 k-points, spin-polarised): 44 s on 16 vCPUs (AMD EPYC).", "Together these used 42 vCPU-minutes."]}}